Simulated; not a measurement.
{"formula": "AgFe(SeO3)2", "space_group": "Pna2_1", "property": "surface energy and band edges", "of": {"face": "(1 0 1)", "terminations": ["O, with O at 0.40 Å and SeO2 at 0.89 Å beneath it as cut", "Ag, with Fe at 0.14 Å beneath it as cut"]}, "method": {"name": "r²SCAN+U (U = 2.5 eV on Fe) on a slab", "program": "dft"}, "notes": ["The slab's two sides differ, so its energy and stress are their means, and any pair of numbers is in the order of the terminations.", "With a U, the d or f electrons at a face may have several states, and no other was sought.", "The slab is bare and stoichiometric. A learned potential (PET-OMat) chose its cut.", "The remaining notes are on the crystal's structure and ground state.", "In our tests on oxides, the gap in r²SCAN with a U missed measured ones by 0.5 eV on average, and was about as often too wide as too narrow.", "r²SCAN+U can choose the wrong magnetic order, or give one to a crystal that really has none."], "caution": "Some of these results are doubtful; see the notes after them.", "structure": {"cell": {"a": 13.939, "b": 5.279, "c": 7.684}, "sites": [["Ag", "4a", 0.1202, 0.1247, 0], ["Fe", "4a", 0.1263, 0.7949, 0.4857], ["Se", "4a", 0.0276, 0.3071, 0.6689], ["Se", "4a", 0.2218, 0.2763, 0.3058], ["O", "4a", 0.0109, 0.5821, 0.5554], ["O", "4a", 0.037, 0.0953, 0.5004], ["O", "4a", 0.0869, 0.7585, 0.2314], ["O", "4a", 0.164, 0.8396, 0.7403], ["O", "4a", 0.2145, 0.4895, 0.4752], ["O", "4a", 0.2396, 1.0012, 0.4145]], "relaxed_in": "r²SCAN+U (U = 2.5 eV on Fe)", "starting_structure": "a measured one from the Crystallography Open Database", "slab": {"atoms": 120, "thickness_A": 20.2, "surface_cell": {"a": 5.28, "b": 15.92, "gamma": 90.0}}}, "values": {"mean_surface_energy_J_per_m2": null, "ionisation_energy_eV": null, "electron_affinity_eV": null}, "ground_state": {"method": "r²SCAN+U", "program": "dft", "energy_above_hull_meV_per_atom": 0, "magnetic_order": "antiferromagnetic"}, "notes_on_the_results": {"notes": ["Those differ slightly, which adds to the error of any difference between the runs, and can by itself fail a check.", "As cut, the slab has an electric field inside, from a polar cut or from charge that passes between its sides, and it wasn't relaxed. Another termination of this face needn't have one. Such a field tilts a slab's levels, and makes its energy depend on its thickness. So its figures are unreliable, and none is given as a value.", "The cut breaks 6.0 Fe–O (2.02 to 2.04 Å), 3.6 Ag–O (2.43 to 2.67 Å) and 3.6 Ag–Se (2.86 to 3.01 Å) bonds per nm², for the two new faces together."], "on_the_method": {"known_error": "None applies, since it gives no value."}}, "run_times": {"this_property": ["The learned potential PET-OMat, first guess at the structure, which DFT may not use (40 atoms): 8 s on 4 vCPUs (Intel Xeon).", "The learned potential PET-OMat, screening and relaxations of candidate slabs, 8 runs: from 8 s (at most 96 atoms) to 20 min (at most 194 atoms, 10 faces) on 16 vCPUs, summing to 44 min.", "r²SCAN+U single point, 21 runs (spin-polarised): from 22 s (40 atoms, 6 k-points, cell with vacuum) to 10 min (120 atoms, 8 k-points, cell with vacuum) on 16 vCPUs (AMD EPYC), summing to 59 min.", "r²SCAN+U single point, 2 runs (spin-polarised, cell with vacuum): 18 min (160 atoms, 33 k-points) and 23 min (120 atoms, 44 k-points) on 32 vCPUs.", "r²SCAN+U relaxation in a fixed cell, 6 runs (spin-polarised, cell with vacuum): from 1.8 min (40 atoms, 12 k-points, 8 steps) to 6.0 min (80 atoms, 15 k-points, 8 steps) on 16 vCPUs (AMD EPYC), summing to 25 min.", "r²SCAN+U single point with band energies, 3 runs (spin-polarised): from 23 s (40 atoms, 18 k-points, bands at 1 k-point) to 7.4 min (80 atoms, 24 k-points, bands at 29 k-points, cell with vacuum) on 16 vCPUs (AMD EPYC), summing to 13 min.", "HSE06 single point with band energies (40 atoms, 18 k-points, bands at 4 k-points, spin-polarised): 2.1 min on 32 vCPUs (AMD EPYC).", "HSE06 single point, 2 runs (40 atoms, spin-polarised, cell with vacuum): 2.7 min (6 k-points) and 6.7 min (12 k-points) on 16 vCPUs (AMD EPYC).", "r²SCAN+U single point, with its SCF unconverged, 3 runs (160 atoms, spin-polarised, cell with vacuum): from 79 min (4 k-points) to 10 h (33 k-points) on 32 vCPUs, summing to 15 h.", "r²SCAN+U single point (160 atoms, 4 k-points, spin-polarised, cell with vacuum): 2.9 h on 32 vCPUs (Intel Xeon).", "r²SCAN+U single point, out of memory (160 atoms, 33 k-points, spin-polarised, cell with vacuum): 62 s on 32 vCPUs (Intel Xeon).", "Together these used 639 vCPU-hours.", "These runs were for 9 cuts of its faces together."]}}